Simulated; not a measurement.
{"formula": "(NH4)2(N2H6)(SO4)2", "space_group": "P-1", "property": "electric field gradients and quadrupole couplings", "method": {"name": "r²SCAN+rVV10", "program": "dft", "known_error": "In our tests on 74 crystals, 83 quadrupole couplings of various elements lay typically 10% from the measured ones, and within 25% four times in five, though small ones can be far off."}, "notes": ["The gradients are for atoms at rest. Vzz is the tensor's principal value of largest size. A coupling is the size of eQVzz/h, for the isotope's tabulated quadrupole moment Q (Stone, IAEA, INDC(NDS)-0833, 2021). A site's number counts its element's sites in the structure's order.", "Our tests had no ²H, and no ¹⁴N in a molecule. Where water or a CH₃, NH₃ or NH₄ group turns, a measured coupling is an average, and can be far smaller.", "The remaining notes are on the crystal's structure and ground state.", "In a crystal of molecules, the gap in r²SCAN+rVV10 was typically 35 to 45% narrower than by G₀W₀ in our tests."], "structure": {"cell": {"a": 5.569, "b": 5.554, "c": 8.439, "alpha": 71.4, "beta": 73, "gamma": 65.05}, "sites": [["N", "2i", 0.0659, 0.3645, 0.4867], ["N", "2i", 0.1866, 0.7149, 0.9132], ["H", "2i", 0.0054, 0.7404, 0.8879], ["H", "2i", 0.0801, 0.7176, 0.5019], ["H", "2i", 0.1837, 0.3662, 0.3667], ["H", "2i", 0.1829, 0.2522, 0.5808], ["H", "2i", 0.1805, 0.6799, 0.0407], ["H", "2i", 0.2262, 0.8924, 0.8559], ["H", "2i", 0.3434, 0.5564, 0.8662], ["S", "2i", 0.4154, 0.8762, 0.2749], ["O", "2i", 0.2953, 0.1676, 0.1907], ["O", "2i", 0.2852, 0.2063, 0.7641], ["O", "2i", 0.3227, 0.8382, 0.4621], ["O", "2i", 0.3372, 0.7035, 0.2128]], "relaxed_in": "r²SCAN+rVV10", "starting_structure": "a calculated one from the Materials Project"}, "values": {"sites": {"N1": {"Vzz_1e21_V_per_m2": 8.26, "asymmetry": 0.12, "Vzz_axis": "towards a neighbouring N", "isotope": "14N", "quadrupole_coupling_size_MHz": 4.08, "highest_NQR_line_MHz": 3.18}, "N2": {"Vzz_1e21_V_per_m2": 0.48, "asymmetry": 0.62, "Vzz_axis": "towards a neighbouring H", "isotope": "14N", "quadrupole_coupling_size_MHz": 0.238, "highest_NQR_line_MHz": 0.215}, "H1": {"Vzz_1e21_V_per_m2": 2.64, "asymmetry": 0.01, "isotope": "2H", "quadrupole_coupling_size_MHz": 0.182, "highest_NQR_line_MHz": 0.137}, "H2": {"Vzz_1e21_V_per_m2": 1.93, "asymmetry": 0.08, "isotope": "2H", "quadrupole_coupling_size_MHz": 0.134, "highest_NQR_line_MHz": 0.103}, "H3": {"Vzz_1e21_V_per_m2": 2.74, "asymmetry": 0.09, "isotope": "2H", "quadrupole_coupling_size_MHz": 0.189, "highest_NQR_line_MHz": 0.146}, "H4": {"Vzz_1e21_V_per_m2": 2.36, "asymmetry": 0.06, "isotope": "2H", "quadrupole_coupling_size_MHz": 0.163, "highest_NQR_line_MHz": 0.125}, "H5": {"Vzz_1e21_V_per_m2": 3.13, "asymmetry": 0.03, "isotope": "2H", "quadrupole_coupling_size_MHz": 0.217, "highest_NQR_line_MHz": 0.164}, "H6": {"Vzz_1e21_V_per_m2": 2.64, "asymmetry": 0.01, "isotope": "2H", "quadrupole_coupling_size_MHz": 0.182, "highest_NQR_line_MHz": 0.137}, "H7": {"Vzz_1e21_V_per_m2": 2.75, "asymmetry": 0.02, "isotope": "2H", "quadrupole_coupling_size_MHz": 0.19, "highest_NQR_line_MHz": 0.144}, "S": {"Vzz_1e21_V_per_m2": 0.4, "asymmetry": 0.31, "isotope": "33S", "quadrupole_coupling_size_MHz": 0.669, "highest_NQR_line_MHz": 0.34}, "O1": {"Vzz_1e21_V_per_m2": 13.3, "asymmetry": 0.11, "isotope": "17O", "quadrupole_coupling_size_MHz": 8.23, "highest_NQR_line_MHz": 2.46}, "O2": {"Vzz_1e21_V_per_m2": 13.1, "asymmetry": 0.06, "isotope": "17O", "quadrupole_coupling_size_MHz": 8.11, "highest_NQR_line_MHz": 2.43}, "O3": {"Vzz_1e21_V_per_m2": 13.2, "asymmetry": 0.18, "isotope": "17O", "quadrupole_coupling_size_MHz": 8.19, "highest_NQR_line_MHz": 2.44}, "O4": {"Vzz_1e21_V_per_m2": 13.3, "asymmetry": 0.12, "isotope": "17O", "quadrupole_coupling_size_MHz": 8.25, "highest_NQR_line_MHz": 2.47}}}, "ground_state": {"method": "r²SCAN+rVV10", "program": "dft", "energy_above_hull_meV_per_atom": 45, "magnetic_order": "none"}, "notes_on_the_results": {"notes": ["By Löwdin's projections, N1's p orbital along the axis of Vzz holds 1.06 electrons, and the two across it 1.45 each on average; N2's p orbital along the axis of Vzz holds 1.40 electrons, and the two across it 1.42 each on average. These counts move charge from anions to cations, so they compare only between sites with like neighbours, and to about 0.03 electron. In our tests such counts followed large changes of a gradient, but not always those of about 10%."]}, "run_times": {"this_property": ["r²SCAN+rVV10 single point with electric field gradients (28 atoms, 210 k-points): 14 s on 16 vCPUs (Intel Xeon).", "r²SCAN+rVV10 single point (28 atoms, 210 k-points): 29 s on 16 vCPUs (Intel Xeon).", "Together these used 11 vCPU-minutes."]}}